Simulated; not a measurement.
{"formula": "NaIO4", "space_group": "I4_1/a", "property": "the electronic and static permittivities, Born charges and optical vibrations at Γ", "method": {"name": "the dielectric response, starting from the crystal as relaxed in r²SCAN", "program": "our DFT code", "run_in": "r²SCAN", "as_run": ["Our DFT code calculated the response to a field and the vibrations at Γ by perturbation theory in r²SCAN, for the relaxed crystal."], "by_quantity": ["birefringence: r²SCAN, of the electrons alone, at long wavelengths; in size", "refractive index: r²SCAN, of the electrons alone, at long wavelengths"], "in_general": "Perturbation theory gives the electronic permittivity and, except in most magnets, the Born charges. Where it can't take the ground state's functional, another stands in. Harmonic vibrations give the ions' part. Against measurements, r²SCAN's electronic permittivity was typically 5% off (HSE06's 2%), at worst 31% high or 66% low, and the top frequency 3%. Across 120 crystals, r²SCAN's static permittivity was typically 4% off below 20, and 21% above. Our DFT code gives the electrons' response and force constants. A repeat uses VASP. Our own scripts take slopes where runs give only forces or Berry phases, impose symmetry and sum rules, find the modes, and apply Gonze and Lee's formulas."}, "notes": ["Our DFT code calculated the response to a field and the vibrations at Γ by perturbation theory in r²SCAN, for the relaxed crystal."], "values": {"electronic_permittivity": 2.99, "static_permittivity": 8.1, "refractive_index": 1.728, "birefringence": 0.048, "lowest_optical_vibration_at_Γ_in_cm⁻¹": 97, "highest_vibration_at_Γ_without_the_longitudinal_shift_in_cm⁻¹": 848, "highest_vibration_at_Γ_with_the_longitudinal_shift_in_cm⁻¹": 873}, "structure": {"origin_choice": 2, "cell": {"a": 5.316, "c": 11.837}, "sites": [["Na", "4a", 0, 0.25, 0.125], ["I", "4b", 0, 0.25, 0.625], ["O", "16f", 0.1523, 0.0136, 0.7065]], "relaxed_in": "r²SCAN", "starting_structure": "a measured one from the Crystallography Open Database"}, "notes_on_the_results": {"notes": ["Electronic permittivity ε∞, with the ions held: 2.93 in the plane of a and b and 3.10 along c, with a mean of 2.99. Well below the gap and above the vibrations, the mean gives a refractive index of 1.728, and the birefringence is 0.048, with the higher index for a field along c.", "Born charges in e, as means over directions: Na +1.29, I +3.77 (principal values +3.44, +3.44 and +4.44), O −1.26 (principal values −1.72, −1.10 and −0.98).", "Static permittivity, with the ions free and the cell held: 7.91 in the plane of a and b and 8.50 along c, with a mean of 8.11. Of the 5.12 that the ions add to the mean, 1.83 comes from the vibration at 125 cm⁻¹ (kinetic energy 83% O and 17% Na), 1.05 from that at 224 cm⁻¹ (85% O and 14% I) and 0.78 from that at 159 cm⁻¹ (72% Na and 21% O). The lowest vibration that adds 0.1 or more is at 121 cm⁻¹ (88% Na and 10% I), and adds 0.55. The polar vibrations' mean frequency, weighted by what each adds and taken over inverse squares, is 155 cm⁻¹.", "Optical vibrations at Γ, without the longitudinal shift, run from 97 to 848 cm⁻¹, and number 33. The lowest one's kinetic energy is 69% I, 17% O and 14% Na, and the highest one's 84% O and 16% I. With the field that a long polar wave brings, the highest frequency in any direction is 873 cm⁻¹."]}, "run_times": {"this_calculation": ["Our DFT code, r²SCAN DFPT Γ-point phonons, permittivity and Born charges with their ground state (12 atoms, 5×5×5 k-mesh, 6×6×6 k-mesh for the field's response in a reduced basis, 8×8×8 k-mesh for the sum of the electric susceptibility): 2.5 min on 16 vCPUs (AMD EPYC)."]}}